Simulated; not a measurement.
{"formula": "SbSBr", "space_group": "Pnma", "property": "relaxed structure and ground state", "method": {"name": "r²SCAN+D3", "program": "dft", "in_general": "The crystal is relaxed with density functional theory in a plane-wave PAW code, using r²SCAN+D3, with spin. That is r²SCAN, a meta-GGA functional, with the D3(BJ) correction for dispersion forces. DFT starts from a learned potential's guess (PET-MAD or PET-OMat) where that lies near the starting structure, and from the starting structure too where the guess goes far. A few collinear magnetic orders are tried wherever a moment survives, and the relaxation keeps the starting symmetry unless such an order lowers it. All this is at 0 K, for perfectly ordered crystals, without zero-point energy, spin–orbit coupling or a Hubbard U. D3 adds an attraction between pairs of atoms, whose strength goes by their elements and their numbers of neighbours. It is used with Becke–Johnson damping and without its three-body term. D4 has one, but its pair terms differ too, since they depend on charges and have other fitted numbers. In the binding between layers, chains or molecules, that difference outweighed the triples in about half of 38 crystals that we compared. For some elements the pairs' strength can change abruptly with the number of neighbours, which put steps of up to 75 meV per atom in the energies of their measured crystals as we scaled the cells. Such steps turned up with Cr, Mn, Fe, Co, Ni, Ge, Mo, Tc, Ru, Pd, In, Sn, W, Re, Tl and Pb, though seldom with some of them."}, "structure": {"cell": {"a": 8.353, "b": 3.947, "c": 9.785}, "sites": [["Sb", "4c", 0.1186, 0.25, 0.1334], ["S", "4c", 0.3392, 0.25, 0.4538], ["Br", "4c", 0.0134, 0.25, 0.6767]], "relaxed_in": "r²SCAN+D3", "starting_structure": "a measured one from the Crystallography Open Database", "before_relaxation": {"space_group": "Pnma", "cell": {"a": 8.178, "b": 3.934, "c": 9.7}, "sites": [["Sb", "4c", 0.1231, 0.25, 0.1321], ["S", "4c", 0.337, 0.25, 0.4518], ["Br", "4c", 0.0132, 0.25, 0.6768]]}}, "values": {"volume_Å3_per_atom": 26.89, "density_g_per_cm3": 4.81, "formation_energy_eV_per_atom": -0.515, "band_gap_eV": 1.99, "least_direct_gap_eV": 2.14, "magnetic_order": "none"}, "measured": ["Measured at an unlisted temperature: a = 8.178 Å, b = 3.934 Å and c = 9.700 Å (Inushima, Journal of Physics and Chemistry of Solids 60, 587, 1999; COD 1521208). The relaxed volume is 3.4% larger. In the measured cell, the relaxed fractional coordinates put every atom within 0.04 Å of its measured place."], "notes_on_the_results": {"notes": ["Relaxed SbSBr: space group Pnma, 12 atoms in the primitive cell, 26.89 Å³ per atom, 4.81 g/cm³", "Neighbours: Sb has 3 S (1 at 2.48 and 2 at 2.67 Å) and 2 Br at 2.93 Å. S has 3 Sb (1 at 2.48 and 2 at 2.67 Å). Br has 2 Sb at 2.93 Å (85° apart). The shortest Sb–Sb distance is 3.83 Å.", "The strongest bonds, judged by their lengths, form chains, and the shortest contact between those is S–Br at 3.49 Å.", "Formation energy: −0.515 eV per atom, from rhombohedral Sb (space group R-3m), orthorhombic S₈ (space group Fddd) and solid Br₂ (space group Cmce).", "Magnetism: no moments survive from a start with parallel spins.", "Band gap (r²SCAN+D3): 1.99 eV, indirect, from a point near k = (0, 0.22, 0) to a point near k = (0.25, 0, 0.33). The least direct gap is 2.14 eV, at a point near k = (0.21, 0, 0.37). Here k is in the reciprocal axes of the conventional cell."]}, "run_times": {"this_calculation": ["r²SCAN+D3 single point (12 atoms, 36 k-points, spin-polarised): 31 s on 4 vCPUs (Intel Xeon).", "r²SCAN+D3 relaxation (12 atoms, 36 k-points, 10 steps): 77 s on 4 vCPUs (Intel Xeon).", "r²SCAN+D3 relaxation (12 atoms, 126 k-points, 2 steps): 9 s on 16 vCPUs (Intel Xeon).", "r²SCAN+D3 single point with band energies (12 atoms, 36 k-points, bands at 69 k-points): 8 s on 16 vCPUs (Intel Xeon).", "r²SCAN+D3 single point with band energies, 2 runs (12 atoms, 36 k-points): 15 s (bands at 7 k-points) and 18 s (bands at 33 k-points) on 4 vCPUs (Intel Xeon).", "s-dftd3, D3 dispersion energies at several volumes (12 atoms): 1 s on 4 vCPUs (AMD EPYC).", "Together these used 14 vCPU-minutes."]}}